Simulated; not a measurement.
{"formula": "Ti3Pt4Bi4", "space_group": "I-42m", "property": "spin–orbit splittings at the band edges", "method": {"name": "r²SCAN with spin–orbit coupling", "program": "dft", "known_error": "In our tests on 11 semiconductors with no atom heavier than tellurium, r²SCAN's split-off energies were typically 5% under the measured ones (in Carrier and Wei, arXiv:cond-mat/0403409), while its gaps are usually too narrow, and its spin splittings have had only one test against measurement (Sakano et al., arXiv:1205.3005)."}, "notes": ["The bands, and so the gap, were made self-consistent with spin–orbit coupling, with no atom moved.", "Coordinates of k are in the reciprocal axes of the conventional cell.", "The remaining notes are on the crystal's structure and ground state.", "Without spin–orbit coupling, the gap in r²SCAN of a compound of Pb, Bi or Po can be far wider than the real one, as it is in PbTe and Bi₂Te₃."], "structure": {"cell": {"a": 6.371, "c": 12.372}, "sites": [["Ti", "2a", 0, 0, 0], ["Ti", "4d", 0, 0.5, 0.25], ["Pt", "8i", 0.2249, 0.2249, 0.132], ["Bi", "4c", 0, 0.5, 0], ["Bi", "4e", 0, 0, 0.2779]], "relaxed_in": "r²SCAN", "starting_structure": "a calculated one from the Open Quantum Materials Database"}, "values": {"r²SCAN_gap_without_the_coupling_eV": 0.48, "r²SCAN_gap_with_the_coupling_eV": 0.42, "valence_top_at": "near k = (0.5, 0.48, 0.02)", "conduction_bottom_at": "zone-boundary point k = (0, 0, 1)", "valence_spin_splitting_meV": 16, "valence_spin_splitting_coefficient_α_eV_Å": 0.43, "conduction_spin_splitting_meV": 0, "conduction_spin_splitting_coefficient_α_eV_Å": "under 0.05"}, "ground_state": {"method": "r²SCAN", "program": "dft", "energy_above_hull_meV_per_atom": 50, "magnetic_order": "none"}, "notes_on_the_results": {"notes": ["Without the coupling, neither edge is a threefold level that lies clear of the other bands, so no split-off energy is given.", "Spins at the valence edge: the band's two branches lie 16 meV apart. The edge lies 0.023 Å⁻¹ from the zone-boundary point k = (0.5, 0.5, 0), where time reversal makes them meet, and 3.9 meV higher than the band there. Near that point they part by 2αk, with a linear coefficient α of 0.43 eV Å along [1 1 0], 0.32 along [1 −1 0], and next to nothing at right angles to both. The spins circle round the point at right angles to k, in Rashba's pattern. Their component along any one axis makes up at most 57% of their squared length, with each direction of k weighted by its splitting squared. The points that are equivalent to it, or nearly, have other axes, and over them all the share is 50%. Rashba's pattern makes up 100% of the spins' squared length, with the same weights.", "Spins at the conduction edge: the band's two branches lie within 1 meV of each other. Near the zone-boundary point k = (0, 0, 1) they have no splitting that is linear in k, or one with a coefficient under 0.05 eV Å. The fit gives about 0.005, which is too small to be resolved here."]}, "run_times": {"this_property": ["r²SCAN+SOC single point with band energies (11 atoms, 75 k-points, with a search for the band edges over many further k-points): 68 s on 16 vCPUs (Intel Xeon)."]}}